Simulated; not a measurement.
{"material": "amorphous SiO₂/largely crystalline HfO₂ with an oxide layer of 75% Ca and 25% V", "family": "dipole layers between amorphous silica and largely crystalline hafnia", "design": {"dopant": "Ca", "codopant": "V", "share": 25}, "added_cations_1e14_per_cm2": {"Ca": 5.44, "V": 1.81}, "method": "Learned potentials made this structure. NEP89 quenched the two films, and PET-MAD relaxed them, and then, with every mass set to 25 u, melted the middle of the stack at 5000 K, held it at 3200 K for 4.5 ps, cooled it to 1400 K in 9 ps and then to 100 K, and relaxed it. r²SCAN at 500 eV (PAW, Γ point, dipole correction) then relaxed it for up to 12 steps, towards 0.12 eV/Å. Atoms tagged 0 stayed where the potentials put them, and those tagged 2 moved as one body. The undoped stacks' and crystalline oxides' values were calculated beforehand in the DFT code, with the same PAW files. A threshold shift is the vacuum step of a blank, which is the same stack with a layer of HfO₂, less this stack's.", "check_against_measurements": "This method missed its check: for six elements, differences between mean shifts were 0.32 V off, where 0.25 was allowed and predicting no change gives 0.44. That supports a large change's direction, and not its size. The other quantities are unchecked. No measured shift was compared for Ca. No measured shift was compared for V.", "limits": "There is no silicon channel, gate metal or fixed charge, and the layer was put at the interface by hand. The potentials have no explicit long-range electrostatics. PET-MAD's energies favour large dipoles more than r²SCAN's do, so it probably exaggerates differences between layers. The slab's free faces can set its gap. The melt's height is fixed by an assumed volume for each oxide, which the added thickness mostly repeats.", "note": "This is one small glass. Its step scatters from glass to glass by 0.6 to 1.2 V, depending on the layer, so only the mean of many is a prediction. A state's shares are as the DFT code divides it among the atoms, and another division would give other shares.", "zero_of_the_shifts": "The blank only adds HfO₂ to HfO₂, which should shift nothing, yet its vacuum step lies 0.26 ± 0.05 V from that of the stack with no layer, for an unknown cause. So the zero of these shifts is unsure by about that much, and those from the blank were mostly more negative than the measured ones.", "threshold_shift_of_all_cells_V": {"mean": -0.585, "standard_error": 0.078, "cells": 127, "mean_from_the_stack_with_no_layer": -0.326}, "r2SCAN": {"vacuum_step_hafnia_less_silica_eV": -1.359, "slab_gap_eV": 2.987, "highest_filled_state_shares": {"O": 0.94, "Si": 0.03, "Hf": 0.0, "Ca": 0.03, "V": 0.0}, "lowest_empty_state_shares": {"O": 0.26, "Si": 0.0, "Hf": 0.02, "Ca": 0.01, "V": 0.71}, "threshold_shift_V": -0.225, "largest_force_left_eV_per_angstrom": 0.112, "dopants": {"Ca": {"effective_coordination_number": 5.44, "oxygen_bond_angstrom": 2.396, "share_of_its_oxygens_on_Si": 0.32, "share_of_its_oxygens_on_Hf": 0.5}, "V": {"effective_coordination_number": 3.85, "oxygen_bond_angstrom": 1.705, "share_of_its_oxygens_on_Si": 0.0, "share_of_its_oxygens_on_Hf": 0.29}}, "Si_O_Si_bridges": 47, "oxygens_on_one_Si": 3, "O_O_bonds": 0}, "structure_from_the_learned_potentials": {"cell_angstrom": [10.5, 10.5, 29.0], "elements": "O O Si O O O O Si O O O Si O O O Si O Si Si O O O O O O O Si O Si Si O O O Si O O Si O Si O Si O O O O Si O O Si O Si O O O O Si O O Si O O Si Si O O Si Si O Si Si O O O Hf O Hf O Hf Hf Hf Hf Hf O O O O O Hf O O O O O O O Hf O Hf O Hf O Hf O O Hf O Hf O Hf O O O Hf O O O O Hf O O O O O Hf O Hf Hf O O O Hf O Hf O O O O Hf O Hf O O O O O Ca O O O Ca O O O Ca O Ca Ca V O V O O Ca", "tags": "0111011001111001111101001101100101010000011001100000110001111011000011011112221212222212111212112221222111221211112221221212112112111111222221211111111111111111111", "positions_angstrom": [[8.967, 6.445, 8.265], [10.07, 10.42, 12.983], [1.268, 3.394, 11.985], [5.041, 6.78, 9.822], [9.405, 0.626, 8.151], [8.309, 5.949, 12.331], [9.202, 4.909, 10.36], [9.169, 3.607, 6.396], [5.308, 5.463, 5.437], [4.934, 3.492, 13.795], [8.242, 8.598, 12.827], [7.726, 7.371, 11.927], [3.669, 7.869, 11.769], [7.286, 8.563, 8.029], [1.901, 3.538, 7.678], [0.764, 0.338, 11.992], [8.342, 0.116, 10.45], [2.017, 4.349, 9.068], [9.628, 10.338, 9.527], [2.87, 9.477, 9.797], [4.008, 9.13, 7.518], [3.604, 4.73, 9.239], [6.119, 5.39, 7.87], [0.86, 5.498, 8.938], [4.507, 10.479, 11.538], [8.835, 2.635, 11.166], [3.455, 10.267, 8.513], [7.911, 3.764, 13.135], [3.283, 9.399, 11.364], [6.698, 5.622, 6.318], [3.082, 10.198, 5.356], [0.407, 0.286, 10.411], [2.336, 0.606, 7.689], [8.529, 10.086, 13.402], [7.866, 4.524, 5.971], [1.216, 1.833, 12.392], [9.377, 0.523, 6.524], [7.292, 7.122, 5.962], [1.704, 3.716, 6.075], [3.676, 7.601, 5.222], [1.979, 0.696, 6.094], [2.018, 9.844, 12.259], [6.116, 7.24, 12.275], [3.804, 6.419, 7.402], [4.608, 0.813, 9.036], [4.124, 3.741, 12.423], [6.391, 1.784, 10.665], [8.884, 2.026, 6.072], [8.414, 7.812, 8.939], [9.402, 3.874, 7.981], [4.685, 5.792, 8.593], [0.396, 0.261, 5.947], [1.579, 3.526, 10.4], [2.545, 3.989, 12.841], [2.661, 4.949, 5.512], [9.754, 5.168, 8.886], [0.123, 4.007, 5.714], [10.444, 4.154, 12.533], [7.822, 1.409, 11.289], [4.645, 5.212, 11.88], [7.745, 7.625, 10.363], [7.172, 8.71, 6.395], [8.87, 4.248, 11.859], [4.106, 2.571, 11.283], [8.358, 9.813, 6.026], [4.127, 9.036, 5.901], [3.829, 6.07, 5.819], [2.122, 2.226, 5.518], [4.814, 6.773, 11.423], [4.88, 1.284, 10.608], [5.762, 9.239, 5.729], [9.715, 8.766, 9.154], [1.727, 7.359, 18.993], [7.408, 2.976, 18.212], [3.716, 2.474, 16.243], [3.912, 9.339, 22.243], [0.41, 5.458, 23.723], [2.159, 1.502, 23.346], [3.968, 8.174, 18.408], [7.407, 4.095, 22.253], [5.674, 5.557, 19.567], [2.16, 6.755, 23.351], [9.15, 5.505, 21.772], [7.412, 7.903, 23.778], [9.148, 0.254, 21.76], [0.41, 7.901, 23.774], [3.991, 1.56, 19.825], [0.409, 4.092, 22.248], [7.368, 9.537, 20.147], [3.244, 7.278, 16.71], [7.339, 1.592, 19.799], [5.662, 8.225, 21.962], [8.852, 4.473, 17.955], [2.159, 5.504, 21.768], [0.32, 7.145, 16.638], [0.391, 8.569, 18.047], [7.407, 2.65, 23.776], [7.409, 9.341, 22.243], [9.156, 2.979, 21.96], [9.027, 5.558, 19.613], [9.159, 8.225, 21.959], [0.408, 9.34, 22.245], [7.404, 0.208, 23.718], [0.412, 4.675, 19.974], [7.33, 8.184, 18.603], [0.377, 9.919, 19.88], [9.155, 1.504, 23.346], [5.658, 2.978, 21.962], [2.33, 0.353, 19.607], [5.661, 5.507, 21.77], [5.682, 1.658, 17.884], [2.488, 9.655, 17.997], [9.301, 0.703, 16.427], [7.791, 2.36, 16.256], [3.911, 0.205, 23.716], [2.161, 2.975, 21.957], [0.41, 2.648, 23.769], [8.967, 0.383, 19.663], [5.657, 0.255, 21.758], [3.91, 7.9, 23.774], [7.305, 6.767, 20.015], [2.16, 8.225, 21.959], [9.305, 7.371, 18.716], [5.661, 6.754, 23.356], [5.791, 6.98, 18.013], [3.923, 2.916, 18.236], [5.657, 1.501, 23.346], [4.502, 6.485, 14.557], [3.954, 4.251, 20.109], [0.401, 0.207, 23.716], [5.642, 0.431, 19.564], [7.408, 4.254, 20.09], [2.304, 5.565, 19.615], [8.706, 9.745, 17.986], [0.336, 9.897, 16.549], [1.995, 1.838, 18.334], [7.406, 5.458, 23.734], [9.158, 6.755, 23.355], [3.906, 2.647, 23.776], [3.91, 4.092, 22.25], [2.157, 0.252, 21.763], [0.156, 1.953, 15.778], [3.909, 5.457, 23.725], [4.025, 6.76, 19.826], [3.58, 9.269, 14.918], [0.491, 3.426, 17.672], [3.923, 9.528, 20.122], [8.288, 10.217, 14.979], [0.901, 4.648, 15.619], [6.481, 5.343, 13.778], [7.569, 0.761, 12.779], [5.692, 4.176, 18.037], [1.76, 7.008, 14.333], [2.141, 0.637, 16.13], [5.64, 9.44, 18.182], [5.744, 1.804, 15.392], [9.432, 3.589, 14.763], [0.384, 6.243, 15.241], [2.604, 4.529, 17.91], [3.317, 7.625, 15.039], [9.328, 5.989, 14.744], [9.412, 1.777, 18.324], [3.186, 4.506, 15.369]]}, "structure_after_r2SCAN": {"cell_angstrom": [10.5, 10.5, 29.0], "elements": "O O Si O O O O Si O O O Si O O O Si O Si Si O O O O O O O Si O Si Si O O O Si O O Si O Si O Si O O O O Si O O Si O Si O O O O Si O O Si O O Si Si O O Si Si O Si Si O O O Hf O Hf O Hf Hf Hf Hf Hf O O O O O Hf O O O O O O O Hf O Hf O Hf O Hf O O Hf O Hf O Hf O O O Hf O O O O Hf O O O O O Hf O Hf Hf O O O Hf O Hf O O O O Hf O Hf O O O O O Ca O O O Ca O O O Ca O Ca Ca V O V O O Ca", "tags": "0111011001111001111101001101100101010000011001100000110001111011000011011112221212222212111212112221222111221211112221221212112112111111222221211111111111111111111", "positions_angstrom": [[8.967, 6.445, 8.265], [10.125, 10.333, 12.931], [1.326, 3.341, 11.962], [5.06, 6.764, 9.825], [9.405, 0.626, 8.151], [8.324, 5.85, 12.316], [9.224, 4.848, 10.357], [9.169, 3.607, 6.396], [5.308, 5.463, 5.437], [5.012, 3.372, 13.743], [8.298, 8.492, 12.798], [7.749, 7.276, 11.911], [3.695, 7.805, 11.772], [7.286, 8.563, 8.029], [1.901, 3.538, 7.678], [0.816, 0.287, 11.953], [8.381, 0.065, 10.47], [2.017, 4.347, 9.065], [9.652, 10.325, 9.515], [2.896, 9.442, 9.788], [4.008, 9.13, 7.518], [3.6, 4.735, 9.234], [6.119, 5.39, 7.87], [0.86, 5.498, 8.938], [4.564, 10.399, 11.514], [8.871, 2.57, 11.186], [3.455, 10.267, 8.513], [8.016, 3.659, 13.179], [3.327, 9.334, 11.346], [6.698, 5.622, 6.318], [3.082, 10.198, 5.356], [0.451, 0.257, 10.375], [2.336, 0.606, 7.689], [8.608, 9.965, 13.377], [7.866, 4.524, 5.971], [1.247, 1.78, 12.368], [9.377, 0.523, 6.524], [7.292, 7.122, 5.962], [1.704, 3.716, 6.075], [3.676, 7.601, 5.222], [1.979, 0.696, 6.094], [2.069, 9.8, 12.24], [6.149, 7.16, 12.276], [3.804, 6.419, 7.402], [4.608, 0.813, 9.036], [4.174, 3.669, 12.4], [6.424, 1.715, 10.716], [8.884, 2.026, 6.072], [8.414, 7.812, 8.939], [9.402, 3.874, 7.981], [4.685, 5.792, 8.593], [0.396, 0.261, 5.947], [1.604, 3.489, 10.378], [2.604, 3.916, 12.821], [2.661, 4.949, 5.512], [9.754, 5.168, 8.886], [0.123, 4.007, 5.714], [10.512, 4.106, 12.513], [7.86, 1.346, 11.325], [4.693, 5.131, 11.836], [7.756, 7.569, 10.356], [7.172, 8.71, 6.395], [8.933, 4.183, 11.873], [4.125, 2.505, 11.257], [8.358, 9.813, 6.026], [4.127, 9.036, 5.901], [3.829, 6.07, 5.819], [2.122, 2.226, 5.518], [4.841, 6.706, 11.427], [4.913, 1.226, 10.606], [5.762, 9.239, 5.729], [9.722, 8.754, 9.142], [2.001, 6.963, 18.939], [7.666, 2.587, 18.21], [3.974, 2.148, 16.203], [4.173, 8.913, 22.203], [0.672, 5.032, 23.682], [2.42, 1.077, 23.306], [4.215, 7.78, 18.373], [7.669, 3.669, 22.213], [5.93, 5.163, 19.528], [2.422, 6.329, 23.311], [9.412, 5.079, 21.731], [7.674, 7.477, 23.737], [9.409, -0.171, 21.719], [0.671, 7.475, 23.733], [4.255, 1.155, 19.797], [0.671, 3.666, 22.208], [7.632, 9.121, 20.108], [3.429, 6.976, 16.643], [7.595, 1.18, 19.774], [5.924, 7.799, 21.922], [9.107, 4.111, 17.921], [2.42, 5.078, 21.727], [0.451, 6.788, 16.64], [0.666, 8.203, 18.023], [7.669, 2.224, 23.735], [7.671, 8.915, 22.203], [9.418, 2.553, 21.919], [9.295, 5.175, 19.582], [9.42, 7.799, 21.919], [0.67, 8.914, 22.204], [7.666, -0.218, 23.677], [0.674, 4.268, 19.929], [7.595, 7.782, 18.556], [0.636, 9.532, 19.842], [9.417, 1.078, 23.305], [5.919, 2.552, 21.921], [2.589, -0.034, 19.573], [5.922, 5.081, 21.729], [5.935, 1.272, 17.859], [2.738, 9.283, 17.967], [9.547, 0.364, 16.408], [8.036, 2.042, 16.241], [4.173, -0.221, 23.676], [2.423, 2.55, 21.916], [0.671, 2.222, 23.728], [9.216, -0.029, 19.622], [5.918, -0.17, 21.717], [4.172, 7.474, 23.733], [7.554, 6.364, 19.963], [2.421, 7.799, 21.919], [9.595, 7.023, 18.78], [5.923, 6.328, 23.315], [6.041, 6.572, 17.958], [4.181, 2.517, 18.213], [5.919, 1.075, 23.306], [4.572, 6.267, 14.439], [4.203, 3.841, 20.06], [0.663, -0.218, 23.676], [5.901, 0.026, 19.528], [7.675, 3.851, 20.052], [2.56, 5.168, 19.576], [8.935, 9.366, 17.932], [0.577, 9.55, 16.525], [2.256, 1.469, 18.313], [7.668, 5.032, 23.693], [9.42, 6.33, 23.315], [4.168, 2.222, 23.735], [4.171, 3.666, 22.21], [2.418, -0.173, 21.723], [0.372, 1.628, 15.745], [4.171, 5.032, 23.685], [4.281, 6.355, 19.781], [3.676, 9.026, 14.865], [0.736, 3.054, 17.636], [4.174, 9.121, 20.08], [8.423, 10.012, 14.962], [1.062, 4.349, 15.561], [6.557, 5.216, 13.746], [7.628, 0.665, 12.816], [5.951, 3.784, 18.012], [1.835, 6.801, 14.306], [2.391, 0.296, 16.08], [5.893, 9.033, 18.155], [6.004, 1.57, 15.312], [9.566, 3.298, 14.763], [0.517, 5.944, 15.207], [2.863, 4.164, 17.856], [3.408, 7.383, 14.979], [9.46, 5.722, 14.72], [9.666, 1.394, 18.303], [3.362, 4.225, 15.434]]}, "run_times": ["melt and quench of 2 cells with the learned potential PET-MAD, 64 runs (163 atoms): 2,409 to 5,309 s each on 4 vCPUs (AMD EPYC, Intel Xeon).", "r²SCAN relaxation, 127 runs (163 atoms): 123 to 1,104 s each on 16 vCPUs (AMD EPYC, Intel Xeon).", "HSE06 single point, 4 runs (163 atoms): 705 to 958 s each on 16 vCPUs (AMD EPYC, Intel Xeon)."]}